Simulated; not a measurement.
{"material": "amorphous Ga₄₅In₄₀Sn₁₅ oxide", "family": "amorphous oxide semiconductors", "design": {"base": "Ga", "second": "Sn", "second_percent": 15, "third": "In", "third_percent": 40, "fourth": null, "fourth_percent": 0}, "nominal_atomic_percent": {"Ga": 17.48, "In": 15.53, "O": 61.17, "Sn": 5.83}, "method": "One cell of this glass, which learned potentials quenched from the melt and DFT then relaxed. One cell's values scatter about the glass's. Springs kept the hot anions from pairing. So fast a quench leaves more disorder than a real glass has, and the composition may really crystallise or unmix. VASP then calculated the cells in r²SCAN+rVV10 at one k-point, without spin. A cell counts as relaxed if no force is over 0.15 eV/Å. A learned potential proposes how the ions follow a strain or a field, and directions in which it slides are pinned. That can leave one cell's modulus a fifth too high. The moduli are Voigt's averages, an upper bound. Neighbours are counted within 1.32 times the cation's usual distance to its three nearest anions, and their means are over the cations. The mean bond length averages each kind of bond's median. The formation energy is from the elements' crystals and molecules, whose runs had their own cutoff and k-meshes, with no correction. The electrons' responses are plain r²SCAN's. ε∞ is from our DFT code, by perturbation theory on a 3×3×3 mesh, with the cells as VASP had relaxed them. The ions' part of κ is VASP's, with Born charges from a finite field at one k-point. The spectrum is VASP's, of independent electrons on a 3×3×3 mesh, with the empty bands raised by HSE06's shift. Tauc's line is fitted where α is 30,000 to 200,000 per cm, and no gap is given where it ends well below the cells' lowest transitions. The index is at 633 nm, from our DFT code's ε∞, with that spectrum's dispersion.", "check_against_measurements": {"summary": "Against measurements on dense films and bulk glasses of oxides and oxynitrides, this method's mean error, and its root-mean-square error in a change, were: density 1% low and 5% (45 cases); Young's modulus 18% low and 21% (29 cases); index 1% high and 3% (34 cases); dielectric constant κ 3% low and 37% (76 cases); Tauc gap 13% low and 23% (31 cases, and 1 with no value). Over amorphous materials of all sorts, they were 1% high and 2% for 50 bond lengths, and 1% high and 13% for 53 coordination numbers. No formation energy or thermal conductivity was compared. Those cases had ε∞ from VASP's finite field at one k-point, so the index and κ with our DFT code's ε∞ haven't been compared with measurements.", "properties": {"density": {"bar": "met", "least_change_taken_as_resolved": "12%"}, "Young's modulus": {"bar": "missed, with an error in a change of 21% (23% among films), against a bar of 11% and 64% for predicting no change", "least_change_taken_as_resolved": "26%"}, "refractive index": {"bar": "missed, with an error in a change of 4.1% among films, against a bar of 3.5% and 19% for predicting no change", "least_change_taken_as_resolved": "7%"}, "dielectric constant κ": {"bar": "missed, with an error in a change of 37% (45% among films), against a bar of 15% and 90% for predicting no change", "least_change_taken_as_resolved": "57%"}, "mean bond length": {"bar": "missed, with an error in a change of 2.7% among films, against a bar of 2% and 22% for predicting no change", "least_change_taken_as_resolved": "4%"}, "mean coordination number": {"bar": "missed, with an error in a change of 13% (15% among films), against a bar of 10% and 69% for predicting no change", "least_change_taken_as_resolved": "17%"}}}, "atoms_in_the_cell": {"Ga": 18, "In": 16, "O": 63, "Sn": 6}, "density_g_per_cm3": 6.047, "youngs_modulus_gpa": 116.588, "mean_coordination": 5.05, "mean_bond_length_angstrom": 2.022, "formation_energy_ev_per_atom": -1.883, "static_dielectric_constant": 12.625, "refractive_index": 2.04, "bulk_modulus_gpa": 113.165, "shear_modulus_gpa": 43.886, "electronic_dielectric_constant": 3.984, "hse06_gap_between_levels_at_gamma_ev": 2.704, "failures": [], "structure_from_the_learned_potential": {"cubic_cell_side_angstrom": 10.998, "positions_angstrom": {"Ga": [[5.418, 7.159, 6.372], [3.395, 2.617, 7.596], [2.469, 7.012, 5.43], [8.743, 0.419, 9.855], [4.896, 8.605, 0.675], [4.803, 1.658, 3.679], [9.037, 10.989, 4.81], [7.657, 5.182, 2.583], [2.064, 9.449, 0.178], [0.024, 9.132, 5.147], [7.532, 7.791, 1.089], [1.516, 4.038, 5.727], [3.301, 4.162, 10.508], [0.873, 6.138, 0.485], [9.407, 3.15, 1.972], [0.006, 7.133, 7.626], [0.869, 4.234, 8.897], [8.905, 4.982, 10.265]], "In": [[9.59, 2.499, 7.67], [8.035, 8.179, 4.47], [5.958, 6.206, 9.671], [8.094, 2.738, 4.735], [6.034, 9.652, 8.956], [1.914, 3.609, 2.375], [6.201, 1.055, 6.633], [0.755, 10.477, 8.35], [0.853, 1.196, 5.248], [3.235, 10.177, 6.527], [4.506, 9.252, 3.835], [7.464, 0.361, 1.663], [10.499, 6.049, 3.866], [4.495, 6.045, 2.326], [7.942, 5.67, 6.912], [0.628, 1.033, 0.557]], "O": [[7.183, 4.415, 9.386], [3.287, 3.96, 6.291], [2.499, 3.132, 9.078], [3.666, 7.061, 6.938], [1.028, 10.046, 1.559], [10.291, 0.891, 8.942], [7.364, 0.653, 5.03], [8.954, 6.495, 5.26], [3.842, 6.093, 4.361], [5.269, 10.263, 7.153], [3.721, 3.14, 3.58], [2.577, 1.187, 6.776], [3.738, 10.093, 0.63], [10.625, 8.163, 3.541], [5.219, 2.48, 7.824], [0.52, 3.475, 7.158], [10.776, 10.786, 3.906], [0.689, 5.534, 2.212], [2.546, 1.845, 1.141], [5.785, 6.798, 0.819], [9.307, 8.473, 0.789], [10.021, 3.83, 9.306], [0.9, 10.397, 6.269], [4.758, 8.209, 9.794], [1.069, 2.963, 4.279], [0.084, 2.749, 1.52], [1.664, 10.95, 10.129], [8.298, 3.69, 6.548], [9.229, 9.39, 5.736], [7.697, 1.605, 10.888], [2.006, 7.624, 10.795], [6.574, 9.402, 0.977], [4.813, 2.955, 10.742], [2.536, 9.165, 8.278], [3.301, 4.786, 1.3], [9.621, 0.134, 0.732], [6.536, 7.29, 7.858], [7.952, 6.983, 2.68], [7.68, 1.392, 8.27], [3.988, 5.611, 9.486], [8.371, 1.897, 2.81], [4.044, 8.1, 2.251], [6.002, 4.785, 3.163], [9.798, 1.528, 5.717], [8.407, 4.41, 1.01], [0.753, 7.751, 6.125], [2.846, 8.793, 4.964], [10.869, 8.646, 8.794], [5.994, 8.243, 4.959], [6.013, 5.433, 6.046], [8.364, 9.958, 3.122], [10.287, 6.317, 10.572], [1.36, 6.058, 8.276], [5.444, 1.004, 2.06], [9.092, 4.33, 3.509], [9.326, 6.624, 8.142], [4.279, 0.147, 4.583], [5.858, 2.619, 4.98], [1.452, 4.642, 10.626], [5.421, 0.51, 9.893], [1.25, 5.638, 4.96], [7.822, 6.822, 10.43], [8.101, 9.685, 9.405]], "Sn": [[4.213, 1.063, 0.414], [6.393, 2.456, 9.526], [10.191, 9.644, 2.175], [4.773, 4.358, 4.898], [2.952, 7.277, 8.883], [9.307, 8.001, 9.791]]}}, "structure_relaxed_by_dft": {"cubic_cell_side_angstrom": 10.974, "positions_angstrom": {"Ga": [[5.401, 7.181, 6.353], [3.39, 2.61, 7.584], [2.462, 7.003, 5.408], [8.723, 0.418, 9.838], [4.881, 8.577, 0.679], [4.78, 1.672, 3.668], [9.015, 10.964, 4.795], [7.633, 5.161, 2.572], [2.074, 9.432, 0.177], [0.037, 9.11, 5.129], [7.522, 7.766, 1.102], [1.513, 4.026, 5.706], [3.295, 4.144, 10.495], [0.877, 6.131, 0.494], [9.374, 3.131, 1.949], [10.969, 7.107, 7.605], [0.863, 4.214, 8.884], [8.881, 4.978, 10.233]], "In": [[9.572, 2.479, 7.652], [8.018, 8.159, 4.479], [5.935, 6.195, 9.651], [8.078, 2.734, 4.722], [6.033, 9.587, 8.907], [1.895, 3.604, 2.362], [6.18, 1.046, 6.614], [0.764, 10.455, 8.331], [0.862, 1.191, 5.224], [3.229, 10.149, 6.501], [4.492, 9.258, 3.786], [7.438, 0.351, 1.66], [10.465, 6.03, 3.858], [4.481, 6.028, 2.337], [7.918, 5.641, 6.913], [0.624, 1.049, 0.508]], "O": [[7.166, 4.417, 9.333], [3.283, 3.969, 6.292], [2.485, 3.091, 9.076], [3.65, 7.061, 6.926], [1.025, 10.041, 1.541], [10.294, 0.896, 8.95], [7.338, 0.648, 5.011], [8.943, 6.474, 5.274], [3.854, 6.096, 4.372], [5.26, 10.223, 7.121], [3.695, 3.157, 3.583], [2.58, 1.186, 6.744], [3.74, 10.083, 0.654], [10.607, 8.138, 3.524], [5.216, 2.475, 7.808], [0.511, 3.464, 7.138], [10.761, 10.766, 3.887], [0.679, 5.518, 2.214], [2.545, 1.857, 1.121], [5.78, 6.765, 0.836], [9.3, 8.453, 0.793], [9.993, 3.804, 9.292], [0.9, 10.374, 6.257], [4.73, 8.183, 9.785], [1.052, 2.954, 4.254], [0.078, 2.742, 1.497], [1.699, 10.941, 10.091], [8.274, 3.668, 6.538], [9.215, 9.367, 5.738], [7.688, 1.627, 10.874], [2.006, 7.603, 10.77], [6.557, 9.379, 1.002], [4.82, 2.952, 10.713], [2.537, 9.15, 8.261], [3.294, 4.779, 1.304], [9.599, 0.138, 0.725], [6.506, 7.344, 7.858], [7.946, 6.96, 2.697], [7.677, 1.372, 8.247], [3.975, 5.589, 9.454], [8.344, 1.878, 2.803], [3.995, 8.069, 2.239], [5.983, 4.765, 3.179], [9.784, 1.522, 5.704], [8.365, 4.398, 0.994], [0.76, 7.731, 6.114], [2.839, 8.782, 4.925], [10.851, 8.627, 8.776], [5.972, 8.237, 4.916], [5.998, 5.438, 6.068], [8.344, 9.928, 3.119], [10.265, 6.303, 10.552], [1.354, 6.032, 8.257], [5.427, 1.008, 2.053], [9.077, 4.31, 3.498], [9.291, 6.596, 8.138], [4.259, 0.155, 4.573], [5.843, 2.618, 4.979], [1.443, 4.623, 10.616], [5.428, 0.492, 9.862], [1.249, 5.626, 4.933], [7.797, 6.814, 10.403], [8.089, 9.655, 9.392]], "Sn": [[4.21, 1.063, 0.397], [6.393, 2.451, 9.499], [10.175, 9.631, 2.169], [4.768, 4.356, 4.909], [2.936, 7.258, 8.861], [9.293, 7.985, 9.778]]}}, "run_times": ["r²SCAN response to a field in our DFT code, 4 runs (103 atoms): 28 to 32 s each on one H100."]}